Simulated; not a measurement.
{"formula": "Rb2LiLaBr6", "space_group": "P2_1/c", "property": "relaxed structure and formation energy", "method": {"name": "r²SCAN+rVV10", "program": "dft"}, "notes": ["A learned potential took the relaxation's first steps, and DFT finished it. No distortion of lower symmetry was looked for, except any that an order of spins or orbitals brings, so the crystal may be unstable against one.", "The hull is built from a list of measured and predicted phases of these elements, in the same method. Most of those were relaxed by a learned potential and then loosely by DFT, which in a few left the potential's cell as it was.", "A label such as Br1 counts that element's sites, in the structure's order.", "The formation energy is relative to bcc Rb, bcc Li, double hcp La and solid Br₂.", "The gap of a halide in r²SCAN+rVV10 is typically 25 to 35% too narrow, by our tests."], "values": {"formation_energy_eV_per_atom": -2.06, "energy_above_hull_meV_per_atom": 43, "cohesive_energy_eV_per_atom": 3.7, "band_gap_eV": 4.54, "gap_is_direct": true, "least_direct_gap_eV": 4.54, "density_g_per_cm3": 3.94, "volume_Å3_per_atom": 33.53, "magnetic_order": "none", "dimensions_of_bonding": 3, "is_polar": false, "nearest_neighbours_Å": {"Li–Br": 2.72, "La–Br": 2.92, "Rb–Br": 3.43}, "neighbours": {"Rb": "8 Br at 3.43 to 3.78 Å [1 more Br at 4.30 Å]", "Li": "6 Br (2 at 2.72, 2 at 2.76 and 2 at 2.77 Å) [LiBr₆ octahedron]", "La": "6 Br (2 at 2.92 and 4 at 2.93 Å) [LaBr₆ octahedron]", "Br1": "1 Li at 2.77 Å, 1 La at 2.93 Å and 3 Rb (1 at 3.43, 1 at 3.68 and 1 at 3.73 Å)", "Br2": "1 Li at 2.76 Å, 1 La at 2.93 Å and 3 Rb (1 at 3.43, 1 at 3.68 and 1 at 3.78 Å)", "Br3": "1 Li at 2.72 Å, 1 La at 2.92 Å and 2 Rb at 3.45 and 3.46 Å"}, "lowest_mixture_of_other_formulas": [{"formula": "Rb2LaBr5", "space_group": "Pnma", "share_of_atoms": 0.8, "formation_energy_eV_per_atom": -2.195, "structure_is_from": "the Materials Project"}, {"formula": "LiBr", "space_group": "Fm-3m", "share_of_atoms": 0.2, "formation_energy_eV_per_atom": -1.736, "structure_is_from": "the Materials Project"}], "energy_above_that_mixture_meV_per_atom": 43}, "measured": ["Measured on Rb2LiLaBr6 (elpasolite, Fm-3m): density 3.9 g/cm³ (single crystal, Ce-doped).", "Measured on Rb2LiLaBr6 (phase not stated): density 3.9 g/cm³ (Ce-doped)."], "structure": {"cell": {"a": 7.655, "b": 7.95, "c": 13.359, "beta": 124.43}, "sites": [["Rb", "4e", 0.229, 0.0639, 0.7484], ["Li", "2a", 0, 0, 0], ["La", "2d", 0.5, 0, 0.5], ["Br", "4e", 0.1513, 0.2091, 0.4601], ["Br", "4e", 0.256, 0.6948, 0.4627], ["Br", "4e", 0.3161, 0.0105, 0.2401]], "relaxed_in": "r²SCAN+rVV10", "before_relaxation": {"source": "a calculated one from the Alexandria database", "space_group": "P2_1/c", "cell": {"a": 7.887, "b": 8.092, "c": 13.663, "beta": 124.92}, "sites": [["Rb", "4e", 0.2339, 0.0535, 0.7487], ["Li", "2a", 0, 0, 0], ["La", "2d", 0.5, 0, 0.5], ["Br", "4e", 0.1652, 0.2134, 0.4624], ["Br", "4e", 0.2522, 0.7048, 0.4646], ["Br", "4e", 0.313, 0.0128, 0.2422]]}}, "notes_on_the_results": {"notes": ["Through its 6 Br, Li shares corners with 6 La. Through its 6 Br, La shares corners with 6 Li. That count leaves out Rb.", "Another structure of this formula, one built by analogy with a form of Rb₂LiYBr₆, in space group Fm-3m, lies 23 meV per atom above the crystal.", "No moments survive from a start with parallel spins.", "The band gap is direct, at a point near k = (0.31, 0.3, −0.29). The valence bands are as high at the zone-boundary point k = (0.5, 0.5, −0.5), to within 0.01 eV. The conduction bands are as low at Γ, to within 0.01 eV. Here k is in the reciprocal axes of the conventional cell."], "on_the_method": {"known_error": "On compounds with a large volume per atom in our tests, it missed measured formation enthalpies by 0.06 eV per atom and volumes by 1.7% on average. Its competing phases and elements may have used any of our builds. Put on one zero, their energies agreed within 0.13 meV per atom in nine of ten, but about one magnetic run in fifty ended in another state."}}, "run_times": {"relaxation_and_ground_state": ["The learned potential PET-MAD, first guess at the structure, which DFT may not use (20 atoms): 16 s on 4 vCPUs (AMD EPYC).", "r²SCAN+rVV10 single point, 2 runs (20 atoms): 10 s (18 k-points, spin-polarised) and 14 s (75 k-points) on 16 vCPUs (Intel Xeon).", "r²SCAN+rVV10 relaxation (20 atoms, 18 k-points, 5 steps): 13 s on 16 vCPUs (Intel Xeon).", "r²SCAN+rVV10 single point with band energies, 3 runs (20 atoms, 18 k-points): from 15 s (bands at 17 k-points) to 27 s (bands at 29 k-points) on 16 vCPUs (Intel Xeon), summing to 68 s.", "Together these used 29 vCPU-minutes."]}}